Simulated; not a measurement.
{"formula": "La4SnSi3", "space_group": "Cm", "property": "magnetic moments under pressure", "method": {"name": "r²SCAN, from cells of slightly less and more volume with the shape and atoms relaxed, at 0 K", "program": "dft", "known_error": "In our tests of r²SCAN on three strongly magnetic metals, the net moment's fall with pressure was within 12% of the measured one in two of them, but three times too small in YFe₂, and in 29 crystals whose d ln m/d ln V was 1 or more, another meta-GGA found no magnetic order in half, and typically differed by a factor of two in the rest."}, "notes": ["The values leave out spin–orbit coupling."], "caution": "The crystal's structure or ground state is in some doubt; see the notes after the results.", "values": {"log_moment_slope_with_log_volume": 2.83, "hydrostatic_bulk_modulus_GPa": 63.5}, "structure": {"cell": {"a": 13.804, "b": 4.67, "c": 6.811, "beta": 90.59}, "sites": [["La", "2a", 0, 0, 0], ["La", "2a", 0.1006, 0, 0.5064], ["La", "2a", 0.2676, 0, -0.0014], ["La", "2a", 0.8189, 0, 0.5264], ["Sn", "2a", 0.4484, 0, 0.3161], ["Si", "2a", 0.4553, 0, 0.7134], ["Si", "2a", 0.6361, 0, 0.8225], ["Si", "2a", 0.6461, 0, 0.1888]], "relaxed_in": "r²SCAN", "starting_structure": "a calculated one from the Open Quantum Materials Database"}, "ground_state": {"method": "r²SCAN", "program": "dft", "energy_above_hull_meV_per_atom": 30, "magnetic_order": "ferromagnetic", "kind_of_order_is_decided_in_this_method": false}, "notes_on_the_results": {"notes": ["With 2% less and more volume (steps of 0.02 in ln V), and the shape and atoms relaxed, in the same magnetic order, the pressure changes by +1.32 and −1.22 GPa, which is a bulk modulus of 63.5 GPa. Each 1% of volume changes a by 0.47%, b by 0.27% and c by 0.26%, and the angles too.", "The integral of the spin density's size, which is 0.11 μB per atom, changes by −6.01% when squeezed and by +5.32% when stretched, so d ln m/d ln V is 2.83. The net moment changes by −0.037 and +0.032 μB per formula unit.", "The remaining notes are on the crystal's structure and ground state.", "The magnetic order is undecided, since a rougher run with opposed spins, which are slight within the atomic spheres, ended near or below parallel spins and wasn't followed up. DFT often gives a metal weak moments that the real one lacks, so this one's may not be real."]}, "run_times": {"this_property": ["r²SCAN relaxation in a fixed cell, 7 runs (8 atoms, 432 k-points, spin-polarised): from 1.7 min (3 steps) to 2.4 min (4 steps) on 16 vCPUs (AMD EPYC), summing to 15 min."]}}